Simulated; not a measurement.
{"formula": "CaNi2TeO6", "space_group": "R3", "property": "band gap and magnetic moments under pressure", "method": {"name": "r²SCAN+U (U = 2.4 eV on Ni), from cells of slightly less and more volume with the shape and atoms relaxed, at 0 K", "program": "dft", "known_error": "In our tests of r²SCAN on nine mostly stiff crystals without moments, the gap's dE/d ln V was on average 1.0 eV from the measured one and its dE/dP 7 meV per GPa, though a soft crystal's error per GPa can be many times that, and those tests say nothing of a magnet's slopes."}, "notes": ["The slopes leave out spin–orbit coupling, which can change them.", "The remaining notes are on the crystal's structure and ground state.", "In our tests on oxides of divalent Mn or Ni, the gap in r²SCAN with a U was mostly too narrow, by up to 1.8 eV.", "r²SCAN+U can choose the wrong magnetic order, or give one to a crystal that really has none."], "values": {"gap_slope_with_pressure_meV_per_GPa": 20.5, "gap_slope_with_log_volume_eV": -3.13, "least_direct_gap_slope_with_log_volume_eV": -2.92, "log_moment_slope_with_log_volume": 0.08, "hydrostatic_bulk_modulus_GPa": 153}, "structure": {"cell": {"a": 5.256, "c": 14.368}, "sites": [["Ca", "3a", 0, 0, 0], ["Ni", "3a", 0, 0, 0.2049], ["Ni", "3a", 0, 0, 0.7139], ["Te", "3a", 0, 0, 0.5161], ["O", "9b", 0.0182, 0.3406, 0.1165], ["O", "9b", 0.0722, 0.7042, 0.2709]], "relaxed_in": "r²SCAN+U (U = 2.4 eV on Ni)", "starting_structure": "a calculated one from the Alexandria database"}, "ground_state": {"method": "r²SCAN+U", "program": "dft", "energy_above_hull_meV_per_atom": 18, "band_gap_eV": 2.88, "band_gap_with_spin_orbit_eV": 2.88, "magnetic_order": "ferrimagnetic"}, "notes_on_the_results": {"notes": ["With 2% less and more volume (steps of 0.02 in ln V), and the shape and atoms relaxed, in the same magnetic order, the pressure changes by +3.20 and −2.93 GPa, which is a bulk modulus of 153 GPa. Each 1% of volume changes a by 0.30% and c by 0.40%.", "The r²SCAN+U gap changes by +61 meV when squeezed and by −64 meV when stretched, so dE/d ln V is −3.13 eV and dE/dP is 20.5 meV per GPa.", "The least direct gap changes by +57 meV when squeezed and by −60 meV when stretched, so its dE/d ln V is −2.92 eV and its dE/dP is 19.0 meV per GPa.", "The integral of the spin density's size, which is 0.38 μB per atom, changes by −0.17% when squeezed and by +0.16% when stretched, so d ln m/d ln V is 0.08.", "The remaining notes are on the crystal's structure and ground state.", "Its opposed Ni moments are equal, as in an antiferromagnet, and it counts as ferrimagnetic only because no symmetry relates their sites."]}, "run_times": {"this_property": ["r²SCAN+U relaxation in a fixed cell, 5 runs (10 atoms, 7×7×7 k-mesh, spin-polarised): from 18 s (2 steps) to 42 s (4 steps) on 16 vCPUs (AMD EPYC), summing to 2.5 min.", "r²SCAN+U single point with band energies, 3 runs (10 atoms, 7×7×7 k-mesh, bands at 53 k-points, spin-polarised): 18 to 21 s each on 16 vCPUs (AMD EPYC), summing to 58 s.", "Together these used 56 vCPU-minutes."]}}